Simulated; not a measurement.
{"subject": "A step of wet etching: the Ga–N bond of GaCl₂(H₂O)–NH₂, attacked in water by HBr, with 3 further water molecules", "context": "The cluster is a free molecule that stands for one site of GaN, with no lattice to hold it. A metal starts with at most four neighbours here, fewer than it has in many solids, and so may react far more easily than its film. Its levels include its uptake of water, which is taken to be fast, so they aren't like for like with a nonmetal's. It can take up only the case's own few waters, which it shares with any second metal, so it may still have too few. The etchant is met in hydrobromic acid. Clusters and etchants are crossed systematically, so this needn't be a workable etch, and one step's rate isn't a film's etch rate.", "cluster_smiles": "[OH2]->[Ga:1]([Cl])([Cl])[NH2:2]", "etchant_smiles": "[BrH:3]", "numbered_atoms": "1 is the centre, 2 leaves it, and 3 or an atom like it attacks. Protons on N, O, S and halogens are free to move, so the names are of the starting forms.", "total_charge": 0, "method": {"search": "A learned potential (OrbMol-v2), with a correction for the solvent that we fitted to DFT, searched at random for the complexes, intermediates and saddles, with protons passing directly or by way of the other molecules. It kept only paths on which the named etchant breaks the named bond, though a water may bind the centre too, and which leave the cluster's other bonds whole. So an attack by another of the molecules, on another bond or on a capping group may be faster. Most of that search ran on a quicker network that we taught to copy the potential, which then refined the lowest. A second search tried more of the waters on each metal, and other ways of sharing them and their protons, at the minima and saddles of the likelier paths, and a third did so again at those that then seemed to decide the barrier. DFT converged those that seemed clearly lower, and ωB97M-V chose among them. B3LYP-D4 binds each of a metal's ligands about 10 kJ/mol more weakly than ωB97M-V. That, and its liking for H₃O⁺, were then allowed for in choosing those forms, the paths and the side wells. All structures are closed shells, so no path by way of radicals, or of the solid's own electrons and holes, was searched.", "structures_and_vibrations": "B3LYP-D4 in PySCF, in a C-PCM continuum of water with SMD's radii (but at least 2 Å for metals), then converged the lowest candidates, followed each saddle downhill to both its ends by relaxations in short steps, and gave the vibrations, by differences of its forces. Its basis is def2-SVP on H to F, and def2-TZVP on heavier atoms without the main groups' f functions, with diffuse functions on N, chalcogens and halogens. Every structure, vibration and energy here is from DFT or beyond. ", "energies": "Final energies are single points by PySCF, in the def2-TZVPD basis with density fitting, in SMD's continuum of water at 25 °C, with SMD18's radii for Br and I and at least 2 Å for each metal. Elements past Kr have def2's scalar-relativistic core potentials, and there is no other relativity, no spin–orbit coupling and no counterpoise correction. The second continuum is C-PCM, with 1.2 times the van der Waals radii (1.32 Å for H, and at least 2.4 Å for metals) and no surface tensions. The values in a vacuum are on the same structures. There most ions with two or more negative charges don't bind their last electrons, which only the basis holds in. CCSD(T) is a composite estimate of its basis limit in a vacuum, with ωB97M-V's solvation energy added: Hartree–Fock in quadruple zeta, MP2's correlation extrapolated from triple and quadruple zeta (both by PySCF), and Psi4's DLPNO-CCSD(T) less its local MP2 in triple zeta, with its normal cut-offs, but for a tight one on pairs and looser ones on triples. The bases are jun-cc-pV(n+d)Z for H, B to F and Al to Cl, cc-pwCVnZ for the d block, and aug-cc-pwCVnZ less its highest diffuse shell for the heavier p block, with core potentials from Cu on. The d block's outer cores and the heavier p block's d shells are correlated, and other cores are frozen. On 14 small reactions of ours, the local approximation was 0.014 eV (0.6% of their mean size) from canonical CCSD(T) on average, and at most 0.04 eV (3%), and bound every complex a little too weakly.", "charges_and_bond_orders": "Charges, Wiberg's bond orders (both in intrinsic atomic orbitals) and frontier levels are ωB97M-V's in SMD. Atoms are numbered by their lines in that point's own structure, and angles are in degrees.", "free_energies": "A free energy adds to each method's energy the zero-point and thermal terms of a rigid rotor and harmonic oscillator, with Grimme's free-rotor entropy for soft modes, at 1 mol/L. Each state is the lowest arrangement that was found for it, with no symmetry number or entropy of conformers, so values are for one bond. Changes of conformer and of hydrogen bonds, the moves of protons away from an intermediate's centre or within the reactants' and products' complexes, and a metal's uptake of water are all taken to be fast.", "barriers_and_rates": "The barrier is the largest rise in free energy along the path, from the separate reactants, their complex, or any intermediate that is reached before that rise's top. B3LYP-D4, with estimated thermal terms, judges which minima off the path are so reached. But where such a minimum seemed deep enough to raise the barrier, and its way in lay within about 30 kJ/mol of that top, ωB97M-V at 25 °C settles it for all methods. Every method's barrier is along the path that is lowest by ωB97M-V, which needn't be its own lowest. Rates are Eyring's, with no tunnelling or recrossing. The continuum is that of pure water at 25 °C at every temperature, which is a rough stand-in for a hot or concentrated bath, and its own entropy is counted in the energy. Bringing molecules together costs a gas's entropy here, so a barrier from the separate reactants probably grows too fast with temperature, by roughly 15 kJ/mol in 100 K, and these rates give no reliable activation energy."}, "known_errors": "These calculations missed their check against measurements, in every method. On 31 measured rates of molecules in water, ωB97M-V's barriers are 13 kJ/mol (17%) off on average, which is over a hundredfold in rate. It orders 49 of 53 clearly different pairs of molecules' rates rightly, but its differences are about as far off as the measured ones are large. Against 19 etch rates of Si, Ge and their compounds, each taken as one site's barrier, it's 27 kJ/mol (30%) off, and orders only 16 of 21 clear pairs rightly, so it doesn't predict selectivities. Its 22 activation energies are 30 kJ/mol (51%) too low on average. No molecule tested an oxidation, fluoride's attack on Si, or any bond of Si or Ge but Si–O, and nothing tested HfO₂, ZrO₂, a low-k film or any III–V compound but AlN. For metals, ωB97M-V's barriers are 15 kJ/mol (29%) too low on average for eight exchanges on dissolved Al and Ga. Against nine etch rates of metals' oxides they are 44 (54%) too low, and order only 8 of 14 clear pairs rightly. In our own tests, three new searches in place of the one, with an earlier and less thorough way of following them up, moved 102 barriers by 4 kJ/mol (6%) on average, 13 of them by over 10, and by at most 26. Converging and vibrating the structures again in a triple-zeta basis on every atom moved 21 smaller cases' barriers by 1.2 kJ/mol (1.4%) on average, and by at most 4. The forces leave out the grid's response. Adding it, on a finer grid, moved 34 structures' free energies by 0.3 kJ/mol on average (0.4% of a typical barrier), and by at most 3.", "separate_reactants": {"about": "The zero of every level is the cluster alone at 1 mol/L, and the etchant together with its waters at 1 mol/L, each in the continuum. That leaves out the coming together of Br⁻ and H₃O⁺ from a dilute bath, whose free energy is +25 kJ/mol by ωB97M-V at 1 mol/L, from three waters round each. The cluster's form has NH₃(Ga) and OH(Ga) in place of the named form's NH₂(Ga) and OH₂(Ga), since none was found that is clearly lower by ωB97M-V. Its metal has taken up no more water there, so the other levels include any that it then binds.", "cluster": {"centre": "Ga2", "centre's_charge": 1.08, "centre's_neighbours": [{"atoms": "Ga2–N1", "group": "NH₃, which leaves", "length_ang": 1.997, "bond_order": 0.48, "charge": -0.78, "hydrogen_bonds_accepted": 0}, {"atoms": "Ga2–O3", "group": "OH", "length_ang": 1.83, "bond_order": 0.7, "charge": -0.93, "hydrogen_bonds_accepted": 0, "angle_from_the_leaving_atom": 104}, {"atoms": "Ga2–Cl4", "group": "Cl", "length_ang": 2.214, "bond_order": 0.81, "charge": -0.44, "hydrogen_bonds_accepted": 0, "angle_from_the_leaving_atom": 106}, {"atoms": "Ga2–Cl5", "group": "Cl", "length_ang": 2.215, "bond_order": 0.81, "charge": -0.44, "hydrogen_bonds_accepted": 0, "angle_from_the_leaving_atom": 106}], "highest_filled_eV": -10.737, "lowest_empty_eV": 0.388}, "etchant_with_its_waters": {"molecules": "Br⁻ + H₃O⁺ + 2 H₂O", "highest_filled_eV": -9.061}}, "mechanism": "binding first: the metal takes a new group, beside its waters or in place of one, and the bond breaks afterwards", "lowest_path_found": [{"point": "the reactants' complex", "molecules": "GaH₅NOCl₂⁺ + Br⁻ + 3 H₂O", "free_energy_at_25_C_kJ_per_mol": {"ωB97M-V": -5.7, "PBE0-D3(BJ)": -9.9, "r²SCAN-D4": -4.3, "LC-ωPBE-D3(BJ)": -7.0, "ωB97M-V in C-PCM": -8.6}, "energy_without_thermal_terms_by_ωB97M-V_kJ_per_mol": -60.4, "centre": "Ga2", "centre's_charge": 1.08, "centre's_neighbours": [{"atoms": "Ga2–N5", "group": "NH₃, which leaves", "length_ang": 1.977, "bond_order": 0.51, "charge": -0.79, "hydrogen_bonds_accepted": 0}, {"atoms": "Ga2–O1", "group": "OH₂", "length_ang": 1.903, "bond_order": 0.51, "charge": -0.73, "hydrogen_bonds_accepted": 0, "angle_from_the_leaving_atom": 105}, {"atoms": "Ga2–Cl3", "group": "Cl", "length_ang": 2.186, "bond_order": 0.88, "charge": -0.4, "hydrogen_bonds_accepted": 0, "angle_from_the_leaving_atom": 110}, {"atoms": "Ga2–Cl4", "group": "Cl", "length_ang": 2.188, "bond_order": 0.88, "charge": -0.4, "hydrogen_bonds_accepted": 0, "angle_from_the_leaving_atom": 110}]}, {"point": "saddle 1", "what": "Between the two ends of its descents, Ga2–Br6 forms.", "unstable_mode_per_cm": "60i", "that_mode_mostly_changes": ["Ga2–Br6"], "free_energy_at_25_C_kJ_per_mol": {"ωB97M-V": 7.7, "PBE0-D3(BJ)": 20.8, "r²SCAN-D4": 16.6, "LC-ωPBE-D3(BJ)": 19.1, "ωB97M-V in C-PCM": -4.4}, "energy_without_thermal_terms_by_ωB97M-V_kJ_per_mol": -56.4, "centre": "Ga2", "centre's_charge": 0.95, "centre's_neighbours": [{"atoms": "Ga2–N5", "group": "NH₃, which leaves", "length_ang": 2.048, "bond_order": 0.45, "charge": -0.76, "hydrogen_bonds_accepted": 0}, {"atoms": "Ga2–Cl3", "group": "Cl", "length_ang": 2.28, "bond_order": 0.73, "charge": -0.48, "hydrogen_bonds_accepted": 0, "angle_from_the_leaving_atom": 93}, {"atoms": "Ga2–Cl4", "group": "Cl", "length_ang": 2.271, "bond_order": 0.73, "charge": -0.49, "hydrogen_bonds_accepted": 0, "angle_from_the_leaving_atom": 97}, {"atoms": "Ga2–Br6", "group": "Br", "length_ang": 3.047, "bond_order": 0.29, "charge": -0.68, "hydrogen_bonds_accepted": 1, "angle_from_the_leaving_atom": 80}, {"atoms": "Ga2–O8", "group": "OH₂", "length_ang": 2.095, "bond_order": 0.34, "charge": -0.7, "hydrogen_bonds_accepted": 0, "angle_from_the_leaving_atom": 86}, {"atoms": "Ga2–O9", "group": "OH₂", "length_ang": 2.027, "bond_order": 0.41, "charge": -0.69, "hydrogen_bonds_accepted": 0, "angle_from_the_leaving_atom": 167}]}, {"point": "intermediate 1", "what": "an intermediate with the bond whole, and a new group other than water on the metal", "molecules": "GaH₃NBrCl₂ + 4 H₂O", "free_energy_at_25_C_kJ_per_mol": {"ωB97M-V": -8.1, "PBE0-D3(BJ)": -9.7, "r²SCAN-D4": -1.6, "LC-ωPBE-D3(BJ)": -7.4, "ωB97M-V in C-PCM": -13.5}, "energy_without_thermal_terms_by_ωB97M-V_kJ_per_mol": -62.2, "centre": "Ga2", "centre's_charge": 0.84, "centre's_neighbours": [{"atoms": "Ga2–N5", "group": "NH₃, which leaves", "length_ang": 1.983, "bond_order": 0.51, "charge": -0.79, "hydrogen_bonds_accepted": 0}, {"atoms": "Ga2–Cl3", "group": "Cl", "length_ang": 2.219, "bond_order": 0.8, "charge": -0.41, "hydrogen_bonds_accepted": 1, "angle_from_the_leaving_atom": 107}, {"atoms": "Ga2–Cl4", "group": "Cl", "length_ang": 2.202, "bond_order": 0.83, "charge": -0.41, "hydrogen_bonds_accepted": 0, "angle_from_the_leaving_atom": 107}, {"atoms": "Ga2–Br6", "group": "Br", "length_ang": 2.353, "bond_order": 0.9, "charge": -0.35, "hydrogen_bonds_accepted": 0, "angle_from_the_leaving_atom": 108}], "imaginary_modes_counted_as_real_per_cm": ["32i"]}, {"point": "saddle 2", "what": "Between the two ends of its descents, Ga2–N5 breaks and H11 moves from O1 to N5.", "unstable_mode_per_cm": "187i", "that_mode_mostly_changes": ["N5–H11", "Ga2–N5"], "free_energy_at_25_C_kJ_per_mol": {"ωB97M-V": 39.7, "PBE0-D3(BJ)": 42.1, "r²SCAN-D4": 44.9, "LC-ωPBE-D3(BJ)": 45.3, "ωB97M-V in C-PCM": 33.4}, "energy_without_thermal_terms_by_ωB97M-V_kJ_per_mol": -9.2, "centre": "Ga2", "centre's_charge": 0.84, "centre's_neighbours": [{"atoms": "Ga2–N5", "group": "NH₃, which leaves", "length_ang": 2.791, "bond_order": 0.15, "charge": -0.83, "hydrogen_bonds_accepted": 0}, {"atoms": "Ga2–O1", "group": "OH₂", "length_ang": 1.927, "bond_order": 0.47, "charge": -0.71, "hydrogen_bonds_accepted": 0, "angle_from_the_leaving_atom": 71}, {"atoms": "Ga2–Cl3", "group": "Cl", "length_ang": 2.206, "bond_order": 0.83, "charge": -0.41, "hydrogen_bonds_accepted": 0, "angle_from_the_leaving_atom": 81}, {"atoms": "Ga2–Cl4", "group": "Cl", "length_ang": 2.264, "bond_order": 0.74, "charge": -0.44, "hydrogen_bonds_accepted": 1, "angle_from_the_leaving_atom": 169}, {"atoms": "Ga2–Br6", "group": "Br", "length_ang": 2.37, "bond_order": 0.85, "charge": -0.35, "hydrogen_bonds_accepted": 1, "angle_from_the_leaving_atom": 82}], "other_changing_bonds": [{"atoms": "N5–H11", "length_ang": 2.124, "bond_order": 0.03}]}, {"point": "the products' complex", "molecules": "GaHOBrCl₂⁻ + NH₄⁺ + 3 H₂O", "free_energy_at_25_C_kJ_per_mol": {"ωB97M-V": -24.3, "PBE0-D3(BJ)": -25.3, "r²SCAN-D4": -22.0, "LC-ωPBE-D3(BJ)": -23.9, "ωB97M-V in C-PCM": -33.2}, "energy_without_thermal_terms_by_ωB97M-V_kJ_per_mol": -77.6, "centre": "Ga2", "centre's_charge": 0.85, "centre's_neighbours": [{"atoms": "Ga2–N5", "group": "NH₄, which leaves", "length_ang": 4.677, "bond_order": 0, "charge": -0.62, "hydrogen_bonds_accepted": 0}, {"atoms": "Ga2–O1", "group": "OH", "length_ang": 1.863, "bond_order": 0.59, "charge": -0.85, "hydrogen_bonds_accepted": 2}, {"atoms": "Ga2–Cl3", "group": "Cl", "length_ang": 2.222, "bond_order": 0.8, "charge": -0.44, "hydrogen_bonds_accepted": 0}, {"atoms": "Ga2–Cl4", "group": "Cl", "length_ang": 2.219, "bond_order": 0.8, "charge": -0.44, "hydrogen_bonds_accepted": 0}, {"atoms": "Ga2–Br6", "group": "Br", "length_ang": 2.371, "bond_order": 0.85, "charge": -0.38, "hydrogen_bonds_accepted": 0}], "imaginary_modes_counted_as_real_per_cm": ["7i"]}], "barrier": {"at_25_C_kJ_per_mol": {"ωB97M-V": 47.8, "PBE0-D3(BJ)": 52.0, "r²SCAN-D4": 49.2, "LC-ωPBE-D3(BJ)": 52.7, "ωB97M-V in C-PCM": 46.9}, "range_over_the_methods_kJ_per_mol": 5.8, "that_range_as_percent_of_ωB97M-V's_barrier": 12, "by_ωB97M-V_it_runs": "from intermediate 1 to saddle 2", "its_parts_by_ωB97M-V_kJ_per_mol": {"energy_in_a_vacuum": 32.0, "the_continuum": 21.0, "zero_point_energy": -7.2, "thermal_enthalpy": -0.7, "minus_T_times_entropy": 2.7}, "the_same_rise_by_the_structures'_B3LYP-D4_kJ_per_mol": 54.4}, "rates": [{"celsius": 25, "barrier_by_ωB97M-V_kJ_per_mol": 47.8, "log10_of_the_rate_per_second_with_1_mol_per_L_of_etchant_with_its_parts_together": {"ωB97M-V": 4.4, "PBE0-D3(BJ)": 3.7, "r²SCAN-D4": 4.2, "LC-ωPBE-D3(BJ)": 3.6, "ωB97M-V in C-PCM": 4.6}}, {"celsius": 80, "barrier_by_ωB97M-V_kJ_per_mol": 48.7, "log10_of_the_rate_per_second_with_1_mol_per_L_of_etchant_with_its_parts_together": {"ωB97M-V": 5.7, "PBE0-D3(BJ)": 5.2, "r²SCAN-D4": 4.9, "LC-ωPBE-D3(BJ)": 4.8, "ωB97M-V in C-PCM": 5.9}}], "net_reaction": {"about": "That bond's reaction with the neutral reagent, between separate molecules in the continuum with no explicit water, each at 1 mol/L but for water, which is pure. The form of [NH2][Ga](<-[OH2])([Cl])[Cl] that is used has NH₃(Ga) and OH(Ga) in place of the named form's NH₂(Ga) and OH₂(Ga), since none was found that is clearly lower by ωB97M-V. Against eight measured equilibria, ωB97M-V's net reactions are 28 kJ/mol (109%) too favourable for the four in which HF replaces a borate's OH, and 6 (47%) off on average for the rest.", "smiles": "Br + [NH2][Ga](<-[OH2])([Cl])[Cl] >> N + [OH2]->[Ga]([Cl])([Cl])[Br]", "free_energy_at_25_C_kJ_per_mol": {"ωB97M-V": -14.8, "PBE0-D3(BJ)": -15.7, "r²SCAN-D4": -11.5, "LC-ωPBE-D3(BJ)": -7.9, "CCSD(T)": -11.9, "ωB97M-V in C-PCM": -8.2}, "energy_without_thermal_terms_by_ωB97M-V_kJ_per_mol": -20.6}, "starts_in_the_search": 11244, "series": ["GaCl₂(H₂O) bound to an element of group V, in which what changes is the group that leaves", "GaCl₂(H₂O)–NH₂ with each etchant"], "structures_ang": {"the separate cluster": ["N -0.244 0.197 1.296", "Ga 0.060 0.145 -0.677", "O 0.556 -1.590 -0.988", "Cl 1.630 1.647 -1.102", "Cl -1.857 0.738 -1.616", "H -0.501 1.136 1.623", "H -0.998 -0.441 1.576", "H 0.755 -1.748 -1.923", "H 0.599 -0.084 1.810"], "the reactants' complex": ["O 0.649 1.112 -1.128", "Ga 1.283 -0.608 -1.641", "Cl 0.446 -1.107 -3.598", "Cl 3.469 -0.568 -1.564", "N 0.593 -1.851 -0.268", "Br -2.701 -1.266 0.441", "O -1.907 1.309 -1.423", "O -0.548 -0.014 2.646", "O 1.167 1.601 1.321", "H -0.357 1.238 -1.250", "H 0.864 1.355 -0.149", "H 1.037 -1.677 0.642", "H -0.433 -1.740 -0.131", "H 0.772 -2.831 -0.514", "H -2.252 0.575 -0.859", "H -2.282 2.120 -1.045", "H -0.108 -0.774 3.060", "H -1.205 -0.410 2.029", "H 0.542 1.025 1.838", "H 0.972 2.511 1.593"], "saddle 1": ["O -2.135 1.998 0.035", "Ga 0.019 -1.046 0.446", "Cl 1.864 -1.583 1.673", "Cl -1.730 -1.729 1.723", "N 0.145 -2.734 -0.707", "Br 1.825 -0.022 -1.785", "O 2.309 2.108 0.661", "O -1.227 -0.296 -1.062", "O 0.054 0.838 1.194", "H -2.972 2.042 0.525", "H -2.083 2.824 -0.472", "H -0.639 -2.813 -1.363", "H 1.009 -2.738 -1.257", "H 0.142 -3.574 -0.121", "H 2.472 1.565 -0.142", "H 3.032 1.884 1.268", "H -1.709 0.527 -0.785", "H -0.606 -0.010 -1.765", "H 0.911 1.347 1.061", "H -0.683 1.412 0.872"], "intermediate 1": ["O -2.215 -0.229 1.607", "Ga 2.606 0.105 0.290", "Cl 2.490 1.255 -1.604", "Cl 1.370 1.044 1.853", "N 1.830 -1.681 -0.083", "Br 4.841 -0.195 0.961", "O -2.047 2.267 0.441", "O -0.946 -1.293 -0.604", "O -0.885 1.144 -1.784", "H -1.765 -0.708 0.869", "H -1.606 -0.298 2.358", "H -0.947 -0.448 -1.129", "H 1.931 -2.306 0.725", "H 2.295 -2.135 -0.877", "H -2.945 2.599 0.286", "H -2.167 1.415 0.931", "H -1.429 -1.941 -1.139", "H 0.811 -1.610 -0.303", "H 0.061 1.372 -1.773", "H -1.282 1.642 -1.027"], "saddle 2": ["O 1.330 0.402 0.571", "Ga 0.729 1.387 -0.972", "Cl 1.570 3.421 -1.121", "Cl 1.861 0.219 -2.547", "N -0.428 2.513 1.304", "Br -1.547 1.128 -1.583", "O 0.707 -2.775 -1.828", "O -2.141 -1.148 1.079", "O 0.459 -1.920 0.748", "H 0.124 2.987 2.024", "H 0.937 0.886 1.324", "H -1.172 2.003 1.788", "H -0.889 3.252 0.770", "H 1.089 -1.953 -2.192", "H 1.390 -3.449 -1.972", "H -0.508 -1.759 0.883", "H -2.835 -1.790 0.861", "H -2.197 -0.477 0.376", "H 0.984 -0.611 0.644", "H 0.537 -2.315 -0.158"], "the products' complex": ["O 1.854 0.117 -0.131", "Ga 1.701 -0.351 -1.927", "Cl 2.589 -2.358 -2.272", "Cl -0.479 -0.418 -2.338", "N -2.038 -1.142 0.770", "Br 2.760 1.268 -3.298", "O -2.131 1.645 0.540", "O 0.616 -1.743 1.405", "O 0.482 2.400 0.401", "H 2.780 0.221 0.143", "H -2.324 -1.570 -0.116", "H -2.096 -0.095 0.690", "H -1.050 -1.423 0.995", "H -2.666 -1.465 1.513", "H -1.189 1.958 0.494", "H -2.501 2.072 1.328", "H 0.911 -2.610 1.088", "H 1.119 -1.085 0.857", "H 1.009 1.584 0.202", "H 0.653 2.996 -0.345"]}, "run_times": ["search by a learned potential (OrbMol-v2) plus a model of solvation, 8 runs (9 to 20 atoms): 22 to 905 s each on 16 vCPUs (AMD EPYC).", "convergence of saddles, with the descents to their ends, by B3LYP-D4 in C-PCM water, in PySCF, 4 runs (20 atoms): 278 to 710 s each on 8 vCPUs (AMD EPYC, Intel Xeon).", "relaxation of the lowest candidates by B3LYP-D4 in C-PCM water, in PySCF, 3 runs (20 atoms): 487 to 517 s each on 8 vCPUs (AMD EPYC, Intel Xeon).", "vibrations by B3LYP-D4 in C-PCM water, in PySCF, 7 runs (20 atoms): 466 to 1,272 s each on 16 vCPUs (AMD EPYC, Intel Xeon).", "def2-TZVPD single points in PySCF, in four functionals in SMD water, and in ωB97M-V also in C-PCM and a vacuum, 12 runs (2 to 20 atoms): 14 to 1,119 s each on 4 vCPUs (AMD EPYC, Intel Xeon).", "search by a learned potential (OrbMol-v2) plus a model of solvation, 4 runs (2 to 9 atoms): 14 to 196 s each on 4 vCPUs (AMD EPYC).", "relaxation of the lowest candidates by B3LYP-D4 in C-PCM water, in PySCF, 5 runs (2 to 11 atoms): 16 to 141 s each on 4 vCPUs (AMD EPYC, Intel Xeon).", "vibrations by B3LYP-D4 in C-PCM water, in PySCF, 5 runs (2 to 11 atoms): 7 to 268 s each on 4 vCPUs (AMD EPYC, Intel Xeon)."]}